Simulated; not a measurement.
{"formula": "Rh14IrPt", "space_group": "Amm2", "property": "orbital make-up of the electronic states", "method": {"name": "r²SCAN, with Löwdin's projections of the states", "program": "our DFT code", "known_error": "In our tests on 61 crystals, our DFT code and VASP agreed within 0.05 eV on a centre and 1 point on a share nine times in ten, but another choice of orbitals often changes a share by 10 to 60% of itself, and typically moves a centre by 0.1 eV, or by 0.3 for an early metal's d and 0.7 for a metal's p."}, "notes": ["Our DFT code projects the states on free atoms' orbitals, made orthogonal by Löwdin's method, and our own script averages over energy, so counts and shares are approximate.", "A shell's centre is the mean energy of the middle 80% of its filled states, over all its element's atoms, and its marks are the means around their 10% and 90% points. Its count includes its share of the bonds, so a formally empty shell has one too.", "Energies are from the Fermi level, and states are counted down to −12 eV. A shell may have gaps between its marks, so its centre is a mean and needn't be a level. Weight in a distant band can pull a mark far out, and the centre too.", "Densities of states are of both spins, and are converged to about 5%, except beside narrow peaks and in dips. Those at the Fermi level are averaged over about 0.1 eV, so beside a steep edge they take in its tail.", "The rest of the states lies in shells that aren't named, such as most elements' outer s, or in no orbital, as between the atoms. Most metals' empty p shells aren't projected on, so their neighbours' counts and shares take in part of that weight.", "These states are calculated without spin–orbit coupling, which would split Ir 5d and Pt 5d."], "structure": {"cell": {"a": 8.811, "b": 5.392, "c": 9.34}, "sites": [["Rh", "2a", 0, 0, 0], ["Rh", "2a", 0, 0, 0.5001], ["Rh", "4c", 0.2463, 0, 0.1658], ["Rh", "4c", 0.2502, 0, 0.6672], ["Rh", "4d", 0, 0.2498, 0.7499], ["Rh", "4e", 0.5, 0.2496, 0.5833], ["Rh", "8f", 0.2482, 0.2478, 0.9169], ["Ir", "2b", 0.5, 0, 0.8334], ["Pt", "2b", 0.5, 0, 0.3334]], "relaxed_in": "r²SCAN", "starting_structure": "a calculated one from the Alexandria database"}, "values": {"filled_shells": {"Rh 4d": {"electrons_per_atom": 8.1, "centre_eV": -3.15, "lower_mark_eV": -5.6, "upper_mark_eV": -0.7}, "Ir 5d": {"electrons_per_atom": 7.8, "centre_eV": -3.66, "lower_mark_eV": -6.1, "upper_mark_eV": -0.8}, "Pt 5d": {"electrons_per_atom": 8.8, "centre_eV": -4.21, "lower_mark_eV": -6.3, "upper_mark_eV": -1.2}}, "states_at_the_fermi_level_per_eV_per_atom": 1.37, "mean_states_per_eV_per_atom_in_ranges_from_the_fermi_level": {"−1.5 to 0 eV": 1.22, "−0.3 to 0 eV": 1.29, "0 to 0.3 eV": 1.56, "0 to 1.5 eV": 1.04}, "shares_at_the_fermi_level_percent": {"Rh 4d": 87, "Ir 5d": 5, "Pt 5d": 4, "the rest": 4}, "states_at_the_fermi_level_per_eV_per_atom_of_its_element": {"Rh 4d": 1.37, "Ir 5d": 1.08, "Pt 5d": 0.86}}, "ground_state": {"method": "r²SCAN", "program": "our DFT code", "energy_above_hull_meV_per_atom": 33, "magnetic_order": "none"}, "notes_on_the_results": {"notes": ["Within 1.5 eV of the Fermi level the density of states, per eV and atom and averaged over about 0.1 eV, is highest (1.87) at +0.45 eV. Within 1.5 eV of the Fermi level it is lowest (0.20) at +1.40 eV."]}, "run_times": {"this_property": ["Our DFT code, r²SCAN single point with density of states (16 atoms, 256 k-points, 1,568-point k-mesh for the density of states): 3.3 min on 16 vCPUs (Intel Xeon)."]}}